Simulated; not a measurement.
{"formula": "Y2O3", "space_group": "Ia-3", "property": "point defect", "of": {"defect": "interstitial O"}, "method": {"name": "r²SCAN supercell at one k-point, searched from several starting structures in PBEsol, relaxed in VASP, given its energies by single points in our DFT code, corrected for its size, and set against HSE06's band edges, with VASP's changes of energy in a larger supercell of 160 atoms", "program": "VASP 6.6.1 for the supercells' structures, with our DFT code for their energies, our DFT code for the band edges and the permittivity, and pydefect 0.10.1 for the correction", "known_error": "This sort of defect wasn't checked systematically, but donors' levels deeper than 0.1 eV were 0.4 eV from measured ones on average, and anion vacancies' 0.6 eV; formation energies were 0.5 eV off for Schottky and Frenkel pairs, nearly all in halides, and a like calculation of neutral oxygen vacancies was 0.8 eV off; those tests had no larger supercell. All those tests but the oxygen vacancies' had VASP's energies for the supercells, and not our DFT code's. The cells weren't relaxed again in our DFT code, which would usually change the energies only slightly. A capture's relaxation and emission peak are more sensitive to that."}, "notes": ["Each charge's spin was chosen in PBEsol, at a k-point that splits degenerate levels, so a higher one may be the true one. Only its likeliest places were calculated, so a lower one may have been missed. Only the nearest neighbours are listed, so longer bonds may be left out. HSE06 often makes so wide a gap too narrow, by a few tenths of an eV or, in the widest, by over 2 eV, so levels may lie further from one edge or both than is given, and one just inside the true gap may be missed. The edges' error also passes into the formation energies of charged states, and of those with a shallow or localised carrier.", "The remaining notes are on the crystal's structure and ground state.", "The gap in r²SCAN is typically 20 to 30% too narrow, by our tests."], "caution": "Some of these results are doubtful; see the notes after them.", "structure": {"cell": {"a": 10.61}, "sites": [["Y", "8a", 0, 0, 0], ["Y", "24d", 0.2826, 0, 0.25], ["O", "48e", 0.0983, 0.1408, 0.6299]], "relaxed_in": "r²SCAN", "starting_structure": "a measured one from the Crystallography Open Database"}, "values": {"host_band_gap_eV": 5.65, "stable_charges": [1, 0, -2], "transition_levels": [{"charges": "+1/0", "above_valence_band_eV": 0.8, "below_conduction_band_eV": 4.85}, {"charges": "0/-2", "above_valence_band_eV": 1.95, "below_conduction_band_eV": 3.71}], "formation_energy_with_fermi_level_at_valence_band_top_eV": {"+1": 1.17, "0": 1.97, "-1": 4.08, "-2": 5.86}, "formation_energy_with_fermi_level_in_mid_gap_eV": 0.21, "growth_for_these_energies": {"favours_the_defect": "most", "chemical_potentials_from_elements_at_0_K_eV": {"O": -1.1}, "in_equilibrium_with": ["O₂ gas at 1000 K and 1 bar"]}, "opposite_growth": {"chemical_potentials_from_elements_at_0_K_eV": {"O": -6.45}, "in_equilibrium_with": ["elemental Y"], "adds_to_formation_energy_eV": 5.35}, "unpaired_electrons": {"+1": 1, "0": 0, "-2": 0}, "capture_of_a_carrier": {"charge_before": 0, "captures": "electron", "zero_phonon_line_eV": 3.54, "relaxation_energy_eV": null, "mean_phonon_energy_meV": null, "huang_rhys_factor": null, "classical_barrier_to_nonradiative_capture_eV": null, "emission_peak_if_radiative_eV": null, "emission_width_at_300_K_eV": null}}, "ground_state": {"method": "r²SCAN", "program": "our DFT code", "energy_above_hull_meV_per_atom": 0, "magnetic_order": "none"}, "notes_on_the_results": {"notes": ["Charges from +2 to −2 were calculated, in a supercell of 80 atoms whose images lie 10.6 Å apart. There, at one mean-value k-point, away from Γ, VASP relaxed 20 defect structures with PBEsol, and then, with r²SCAN, the best at each charge that the defect held. A relaxation stops, often at its first step in the second functional, once it is predicted to gain under 4 meV more in the first or 8 meV in the second, and that gain is counted. One that runs out of steps may have up to 50 meV left. The size correction (after Kumagai and Oba) uses a static permittivity of 12.8.", "Aligned by the mean electrostatic potential, HSE06's valence-band top lies 0.74 eV below r²SCAN's, and its conduction-band bottom 0.24 eV above r²SCAN's, whose gap is 4.67 eV with the supercell's settings. Unless it is said below, a deep level stays put while those edges move, so its depth changes by that edge's shift.", "The formation energies and levels are from single points in our DFT code with r²SCAN, at the same k-point, on the structures that VASP relaxed: the perfect cell's and the defect's at charges of +2, +1, 0, −1 and −2. The elements' energies are our DFT code's too, as the chemical potentials are. The structures, the spins, the orbitals that decide which states count, the changes in the larger supercell and the relaxation that follows a capture are VASP's. So are r²SCAN's own gap and band edges above, and the energy by which the perfect crystal traps a carrier, which therefore compares only roughly with the energies here.", "With r²SCAN, VASP also relaxed the states that are stable or nearly so in a larger supercell, of 160 atoms whose images lie 15.0 Å apart, and corrected them likewise. That changed their energies by +0.01 eV at +1, −0.01 eV at 0, −0.09 eV at −1 and −0.13 eV at −2. The results include those changes, while the structures, the relaxation that follows a capture and any other state's energy are the first cell's. Counting from the valence-band top, the first cell alone gave (+1/0) at 0.83 eV; (0/−2) at 2.00 eV. A still larger cell might move the formation energy by up to as much again, either way.", "The level (0/−2) takes more than one electron at once (negative U), and there the charge −1 lies 0.17 eV higher.", "At a charge of −2, it has 4 Y at 2.21 Å and 6 O at 2.62 to 2.67 Å. At a charge of 0, it has 1 O at 1.50 Å. At a charge of +1, with one unpaired electron and 72% of the atoms' spin on three O, it has 1 O at 1.44 Å.", "From its element at 0 K, whatever else that would form, it costs 1.10 eV less.", "At a charge of 0 the defect can capture an electron from the conduction-band bottom, which frees 3.54 eV. The energy that the atoms then give to phonons is uncertain, since before they move the captured carrier may lie partly in a band, so it isn't given, and nor is what follows from it. Any error in HSE06's gap passes into these energies. This capture is at the level (0/−1), 2.11 eV above the valence-band top and 3.54 eV below the conduction-band bottom. That isn't among the levels above, since the state at a charge of −1 misses being stable by 0.17 eV where it comes nearest. In that state, with one unpaired electron and 56% of the atoms' spin on one O, it has 4 Y at 2.28 to 2.44 Å and 6 O at 2.40 to 2.67 Å. The electron is taken from its band's edge, though by this method it first traps itself in this crystal, by perhaps 0.41 eV, which would lower the zero-phonon line by as much.", "With the Fermi level at the valence-band top, the formation energy is 2.35 eV at a charge of +2. By these runs that charge is never stable, and in a larger cell the defect may not keep it.", "O₂ is taken as no richer than at 1000 K and 1 bar, and all else is at 0 K. With the Fermi level less than 2.72 eV below the conduction-band bottom its energy is below zero, so it would form until it had pushed the Fermi level back.", "The remaining notes are on the crystal's structure and ground state.", "Only estimates put some other structures of this formula higher, so one may still be lower. They rest partly on a stored DFT result in ABINIT's r²SCAN, shifted by a fit to the scale of our DFT code's r²SCAN, and partly on structures that a learned potential relaxed, and DFT didn't."]}, "run_times": {"this_property": ["Our DFT code, r²SCAN single point, 7 runs: from 10 s (80 atoms, 1 k-point) to 62 s (81 atoms, 1 k-point, spin-polarised, charged cell) on 4 vCPUs (Intel Xeon), summing to 4.9 min.", "Our DFT code, HSE06 single point with band energies (40 atoms, 2×2×2 k-mesh, bands at 2 k-points): 1.7 min on 16 vCPUs (AMD EPYC).", "Our DFT code, r²SCAN single point with band energies (40 atoms, 32 k-points, bands at 4 k-points): 79 s on 4 vCPUs (AMD EPYC 7R43).", "Our DFT code, r²SCAN DFPT Γ-point phonons, permittivity and Born charges with their ground state (40 atoms, 3×3×3 k-mesh, further k-points of its own for the field's response): 6 s on one H100 GPU.", "pydefect, finite-size charge corrections, 22 runs: 2 to 3 s each on 4 vCPUs, summing to 48 s.", "Its runs, timed or not, include those on the perfect crystal, and any on an element, but not those behind its hull of competing phases."]}}